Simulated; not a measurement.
{"formula": "Ag2HgSnTe2S2", "space_group": "Fmm2", "property": "Bader charges", "method": {"name": "r²SCAN+rVV10, with Bader's analysis of the density", "program": "our DFT code", "known_error": "In our tests on over 100 crystals, our DFT code's and VASP's mean charges of an element differed by 0.01 e in the median, and by about 0.3 e at most, in perchlorates, where our DFT code's match a calculation with all the electrons."}, "notes": ["A Bader charge is not an oxidation state: in a salt it's usually smaller, and in an alloy it also counts how the atoms share the space.", "Our own script averages the atoms' charges, and gives any maximum of the density on a bond between two like atoms of a non-metal or metalloid to those atoms.", "Electrons between the atoms, as in an electride, count as an atom's unless the density has a maximum there.", "The values leave out spin–orbit coupling.", "The remaining notes are on the crystal's structure and ground state.", "r²SCAN+rVV10 puts Cu's and Ag's filled d levels too high, so such a compound's gap is typically 0.6 to 1.1 eV too narrow, and can close."], "structure": {"cell": {"a": 8.416, "b": 8.862, "c": 12.253}, "sites": [["Ag", "8b", 0.25, 0.25, 0], ["Hg", "4a", 0, 0, 0.2178], ["Sn", "4a", 0, 0, 0.7135], ["Te", "8c", 0, 0.2448, 0.8508], ["S", "8d", 0.2366, 0, 0.5963]], "relaxed_in": "r²SCAN+rVV10", "starting_structure": "a calculated one from the Open Quantum Materials Database"}, "values": {"mean_charges_e": {"Ag": 0.3, "Hg": 0.36, "Sn": 1.18, "Te": -0.31, "S": -0.76}, "mean_basin_volumes_Å3": {"Ag": 23.5, "Hg": 27.6, "Sn": 22.4, "Te": 38.3, "S": 27.4}}, "ground_state": {"method": "r²SCAN+rVV10", "program": "our DFT code", "energy_above_hull_meV_per_atom": 80, "magnetic_order": "none"}, "run_times": {"this_property": ["Our DFT code, r²SCAN+rVV10 single point with Bader charges (8 atoms, 400 k-points): 13 s on 16 vCPUs (AMD EPYC)."]}}